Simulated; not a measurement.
{"step": "cyclo[C(CHCH)CHCHCHCHCH]* + O* → cyclo[C(CHC)CHCHCHCHCH]* + OH*", "face": "Ru(10-15)", "about": "Part of a network of reactions for the thermal atomic layer deposition of Ru on itself. The slab was cut from the crystal at rev-vdW-DF2's lattice (a = 2.711, c = 4.276 Å), and is 7.2 Å thick, with its lowest 50% of atoms held. It has narrow (0001) terraces, between steps of both close-packed sorts. In rev-vdW-DF2's tests of this slab with Cl, CO and an adatom, a finer k-mesh than the energies' moved an energy of adsorption by up to 0.01 eV (0.6%), a wider cell (where the site was the same) by 0.01 eV (0.6%), and more held layers by 0.13 eV (7.0%), where the percentages are of those energies' mean size.", "method": "Plane-wave PAW DFT in our DFT code. rev-vdW-DF2 made the structures and vibrations, from starts that learned potentials proposed, and r²SCAN+rVV10, optB88-vdW and RPBE are single points on those structures. optB88-vdW is close kin to rev-vdW-DF2, so their agreement shows little, and RPBE has no dispersion, so it binds large fragments too weakly. A star marks what is adsorbed. Each fragment is alone in its cell on a clean face, where a film that grows is crowded and rough. Energies are electronic, with no zero-point energy unless they say so. The slab is Ru80, with its lowest 40 atoms held, in a cell of 1.35 nm² by 22.5 Å, with a dipole correction. Its k-mesh is 2×2 shifted for structures and 3×3 for energies, which are extrapolated from a Gaussian smearing of 0.2 eV. Each energy had a search for lower electronic states. rev-vdW-DF2's also tested for a magnet, and the other methods have spin only where it found one. Wavenumbers are with the slab held still, so by the reduced mass the stretch of a bond to one of its atoms is too low, by up to about half where that atom is much the lighter. Reactants and products are each at their lowest found, and apart, from runs that aren't among those timed here. Atoms count as bonded within 1.22 times the sum of their covalent radii plus 0.1 Å, and hollows of different stacking aren't told apart.", "search": "The learned potential PET-MAD began 18 scans and 40 guesses with the bonds half made, and refined the lowest, which it also tried at 24 other places. Another learned potential climbed from 32 copies of the lowest tops. DFT tried 3 of the lowest paths, and a lower one may exist. Moves between sites and conformers are taken to be faster than the step. One calculator jumped between all these structures, which is the likely cause of any warning on its trajectory's energy.", "known_errors": ["Against 15 barriers of small molecules on Ru, Rh, Ir and NiAl, derived from measurements (three are those of functionals that match molecular beams, one of them RPBE), the mean absolute error was 0.41 eV (46% of the mean size) in rev-vdW-DF2, 0.50 (55%) in r²SCAN+rVV10, 0.35 (39%) in optB88-vdW and 0.16 (18%) in RPBE. On average rev-vdW-DF2 put the 7 from the gas 0.56 eV (77%) too low, the 5 splittings on the surface 0.29 eV (31%) too low and the 3 recombinations 0.28 eV (22%) too high. In rev-vdW-DF2, 29 differences between them of over 0.2 eV (0.87 on average) were 58% off, and 86% had the right sign. So rev-vdW-DF2 missed our pass mark (0.2 eV and 25%, with differences under 50% off and 85% right in sign). RPBE met it. Trends between faces are barely tested. No measured case had a halogen, a precursor or a large ligand, or was on Mo or a silicide.", "A random 162 steps were searched again on PET-MAD alone, about three times as hard and from another seed. In rev-vdW-DF2 its top was over 0.1 eV lower (about 14% of a typical barrier) in 24, and that much higher in 11. Only 10 of the lower ones were converged saddles that lead to the products, and those were at most 0.5 eV lower.", "As a test of the program alone, VASP made r²SCAN+rVV10 single points on the same structures for 1099 steps of smaller fragments without spin. Its barriers differed from our DFT code's by a mean 0.004 eV (0.6% of their mean size), and by at most 0.03."], "outcome": "The top is a saddle that was converged on DFT's forces, with a negative curvature along its mode. DFT relaxations from its two sides gave the structures before and after it. Those could stop at 0.05 eV/Å, so either may be a shelf and no true minimum.", "top_above_the_reactants_eV": {"rev-vdW-DF2": 1.24, "r²SCAN+rVV10": 1.29, "optB88-vdW": 1.27, "RPBE": 1.37, "range": "0.13 eV, 10% of their mean size (0.05 eV without RPBE)"}, "reaction_energy_eV": {"rev-vdW-DF2": -0.1, "r²SCAN+rVV10": -0.09, "optB88-vdW": -0.05, "RPBE": -0.04, "range": "0.06 eV, of values near zero (0.05 eV without RPBE)", "signs": "agree"}, "rates": {"about": "By transition-state theory, at kT/h over the highest in free energy of the top and the two sides, with no tunnelling, diffusion or count of equivalent paths. Where two fragments meet, a constant is per site, and is to be multiplied by both coverages. The adsorbate's atoms vibrate harmonically on a rigid slab, with imaginary modes and those under 50 cm⁻¹ raised to that, which understates the entropy of what is loosely bound.", "°C": [200, 300, 400], "forward": {"rev-vdW-DF2_zero_point_change_to_the_top_eV": -0.11, "rev-vdW-DF2_prefactor_over_the_top_at_300_°C_per_s": "9.2e+12", "log10_rate_constant_per_s": {"rev-vdW-DF2": [0.9, 3.0, 4.5], "r²SCAN+rVV10": [0.3, 2.6, 4.2], "optB88-vdW": [0.5, 2.7, 4.3], "RPBE": [-0.5, 1.9, 3.6], "range": [1.4, 1.1, 0.9], "range_without_RPBE": [0.6, 0.4, 0.3]}}, "backward": {"rev-vdW-DF2_zero_point_change_to_the_top_eV": -0.1, "rev-vdW-DF2_prefactor_over_the_top_at_300_°C_per_s": "2.0e+12", "log10_rate_constant_per_s": {"rev-vdW-DF2": [-0.8, 1.4, 3.0], "r²SCAN+rVV10": [-1.3, 1.1, 2.8], "optB88-vdW": [-0.7, 1.5, 3.1], "RPBE": [-1.6, 0.8, 2.5], "range": [0.9, 0.7, 0.6], "range_without_RPBE": [0.6, 0.4, 0.3]}}}, "in_rev-vdW-DF2": {"apart": {"cyclo[C(CHCH)CHCHCHCHCH]*": "C to 3 Ru; C to 1 Ru (×6)", "O*": "O to 2 Ru", "cyclo[C(CHC)CHCHCHCHCH]*": "C to 4 Ru; C to 1 Ru (×7)", "OH*": "O to 2 Ru"}, "along_the_path": {"before": {"eV_against_the_top_on_the_structures_mesh": -0.5, "parting_C1–H2_Å": 1.16, "forming_H2–O16_Å": 2.38, "bonded": "C to 3 Ru; H to 1 Ru; C to 1 Ru (×5); O to 2 Ru"}, "top": {"eV_against_the_top_on_the_structures_mesh": 0.0, "parting_C1–H2_Å": 1.25, "forming_H2–O16_Å": 1.35, "bonded": "C to 3 Ru; C to 1 Ru (×5); O to 2 Ru"}, "after": {"eV_against_the_top_on_the_structures_mesh": -0.95, "parting_C1–H2_Å": 2.54, "forming_H2–O16_Å": 0.98, "bonded": "C to 3 Ru; C to 1 Ru (×5); O to 2 Ru"}}, "at_the_top": {"bonds_to_the_slab_Å": {"C1–Ru(s)": [2.06, 2.07, 2.2], "C3–Ru(s)": [2.13], "C6–Ru(s)": [2.18], "C10–Ru(s)": [2.17], "C12–Ru(s)": [2.37], "C14–Ru(s)": [2.16], "O16–Ru(s)": [1.96, 1.98]}, "own_bonds_Å": {"C1–H2": 1.25, "C1–C3": 1.46, "C3–C5": 1.46, "C5–C6": 1.45, "C6–C8": 1.44, "C8–C10": 1.42, "C10–C12": 1.45, "C5–C14": 1.45, "C12–C14": 1.44}, "bader_charge_e": -1.46, "bader_charges_e": {"C1": -0.59, "C3": -0.1, "C5": -0.04, "C6": -0.11, "C8": -0.08, "C10": -0.11, "C12": -0.1, "C14": -0.12, "O16": -0.9}, "work_function_eV": {"clean": 4.87, "with_it": 4.31}, "d_band_centre_of_the_bonded_atoms_when_clean_eV": -1.44, "largest_move_of_a_slab_atom_Å": 0.18, "wavenumbers_cm-1": "1032i 67 110 176 258 259 298 343 350 380 449 466 477 500 512 564 579 627 646 726 746 752 768 813 842 866 927 956 983 1051 1081 1102 1110 1144 1161 1243 1301 1332 1348 1386 1414 1435 3014 3032 3047 3053 3060 3089", "structure_Å": "C1 0.00 0.00 0.17; H2 1.03 0.45 0.73; C3 -1.01 -0.15 1.21; H4 -1.19 0.68 1.91; C5 -1.65 -1.43 1.50; C6 -0.93 -2.68 1.37; H7 0.16 -2.65 1.38; C8 -1.59 -3.92 1.69; H9 -0.97 -4.81 1.83; C10 -2.96 -3.95 2.09; H11 -3.34 -4.82 2.63; C12 -3.69 -2.70 2.14; H13 -4.68 -2.71 2.60; C14 -3.01 -1.45 2.01; H15 -3.39 -0.55 2.49; O16 2.31 0.42 1.17; Ru(s) 0.61 -1.21 -1.40; Ru(s) 0.31 1.53 -1.37; Ru(s) -1.85 -0.04 -0.73; Ru(s) -1.48 -2.80 -0.74; Ru(s) -3.50 -4.37 0.03; Ru(s) -3.86 -1.63 0.04; Ru(s) 2.94 -1.01 -0.04; Ru(s) 2.66 1.89 -0.07"}}, "run_times": ["a search for a fragment's poses with the learned potential PET-MAD (95 atoms): 871 s on 16 vCPUs (Intel Xeon).", "a search for a step's saddles with the learned potential PET-MAD (96 atoms): 1,409 s on 16 vCPUs (Intel Xeon).", "rev-vdW-DF2 search for a saddle and its ends in our DFT code, with the learned potential PET-MAD choosing the steps, 2 runs (96 atoms): 662 to 1,639 s each on 16 vCPUs (AMD EPYC, Intel Xeon).", "rev-vdW-DF2 relaxation of a slab in our DFT code (80 atoms): 45 s on 16 vCPUs (AMD EPYC).", "rev-vdW-DF2 single point on a slab in our DFT code, with a search for lower electronic states, 3 runs (80 to 96 atoms): 29 to 834 s each on 16 vCPUs (AMD EPYC, Intel Xeon).", "r²SCAN+rVV10 single point on a slab in our DFT code, with a search for lower electronic states, 2 runs (80 to 96 atoms): 156 to 477 s each on 16 vCPUs (AMD EPYC, Intel Xeon).", "optB88-vdW single point on a slab in our DFT code, with a search for lower electronic states, 2 runs (80 to 96 atoms): 54 to 65 s each on 16 vCPUs (AMD EPYC).", "RPBE single point on a slab in our DFT code, with a search for lower electronic states, 2 runs (80 to 96 atoms): 37 to 63 s each on 16 vCPUs (AMD EPYC).", "searches for saddles and their ends with a learned potential, and not DFT (96 atoms): 20 s on one shared H100.", "rev-vdW-DF2 force constants of an adsorbate by finite differences in our DFT code, 3 runs (96 atoms): 996 to 1,335 s each on 16 vCPUs (AMD EPYC, Intel Xeon)."]}